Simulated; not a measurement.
{"formula": "Cs2OsO2F4", "space_group": "I4/mmm", "property": "effective masses", "method": {"name": "r²SCAN without spin–orbit coupling or phonons, as the bare bands' conductivity masses, averaged over each edge's carriers at 300 K", "program": "The DFT code and BoltzTraP2 26.3.1"}, "notes": ["A carrier's mass is the harmonic mean over directions.", "The distance to the next band is the least at one k-point, among the states within 0.1 eV of the edge.", "A density-of-states mass gives the effective density of states at 300 K, and can lie under the conductivity mass where a band isn't parabolic.", "Spin–orbit coupling on its heavy atoms can change the masses markedly.", "Values are capped at 50 mₑ. A heavier mass is only rough, and the interpolation's noise can make it far too light.", "Coordinates of k are in the reciprocal axes of the conventional cell.", "The remaining notes are on the crystal's structure and ground state.", "The gap in r²SCAN is typically 20 to 30% too narrow, by our tests."], "caution": "Some of these results are doubtful; see the notes after them.", "structure": {"cell": {"a": 6.551, "c": 8.749}, "sites": [["Cs", "4d", 0, 0.5, 0.25], ["Os", "2a", 0, 0, 0], ["O", "4e", 0, 0, 0.1986], ["F", "8h", 0.2137, 0.2137, 0]], "relaxed_in": "r²SCAN", "starting_structure": "a calculated one, made by putting other elements into a structure from the Materials Project or the Crystallography Open Database and relaxing it with the learned potential PET-OMat"}, "values": {"electron_mass_mₑ": 5.9, "electron_masses_by_direction_mₑ": {"in the ab plane": 5.1, "along c": 8.6}, "electron_density_of_states_mass_mₑ": 7.4, "effective_density_of_conduction_states_at_300_K_per_cm3": 5e+20, "conduction_bottom_at": "zone-boundary point k = (0.5, 0.5, 0)", "distance_to_the_next_conduction_band_eV": 0.0, "hole_mass_mₑ": 41, "hole_masses_by_direction_mₑ": {"in the ab plane": 35, "along c": "over 50"}, "hole_density_of_states_mass_mₑ": 31, "effective_density_of_valence_states_at_300_K_per_cm3": 4.2e+21, "valence_top_at": "zone-boundary point k = (0.5, 0.5, 0)", "distance_to_the_next_valence_band_eV": 2.22}, "ground_state": {"method": "r²SCAN", "program": "dft", "energy_above_hull_meV_per_atom": 9, "magnetic_order": "none"}, "notes_on_the_results": {"notes": ["Holes, whose edge lies at the zone-boundary point k = (0.5, 0.5, 0): 35.1 mₑ in the ab plane and 63 along c, with a harmonic mean of 41.2. Their density-of-states mass, with all bands and valleys, is 30.5 mₑ. At the edge's own wavevector, the next band lies 2.22 eV lower. Among the states within 0.1 eV of the edge, that vertical distance is no smaller.", "The gap of these bands, 1.62 eV, is well under HSE06's with spin–orbit coupling, 3.12, but HSE06 can overstate the gaps of such compounds, so either may be the nearer.", "The remaining notes are on the crystal's structure and ground state.", "The crystal lies 9 meV per atom above another structure of this formula, one from Alexandria in space group C2/m."], "on_the_method": {"known_error": "We have no test on bands as narrow as its electrons' and holes', whose masses depend strongly on the functional, and whose real carriers often hop as small polarons."}}, "run_times": {"this_property": ["r²SCAN single point with band energies, 4 runs (9 atoms, 75 k-points): from 4 s (bands at 7 k-points) to 10 s (bands at 89 k-points) on 4 vCPUs (AMD EPYC), summing to 25 s.", "r²SCAN single point with band energies, 2 runs (9 atoms, 75 k-points, bands at 320 k-points): 11 to 13 s each on 16 vCPUs (AMD EPYC).", "BoltzTraP2, band interpolation and Boltzmann transport (9 atoms, 3 bands, 108 irreducible k-points): 4 s on 4 vCPUs (AMD EPYC).", "Together these used 8.3 vCPU-minutes."]}}